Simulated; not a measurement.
{"formula": "Ba3Pa2PuAs6", "space_group": "C2/m", "property": "Bader charges", "method": {"name": "r²SCAN+rVV10, with Bader's analysis of the density", "program": "our DFT code", "known_error": "In our tests on over 100 crystals, our DFT code's and VASP's mean charges of an element differed by 0.01 e in the median, and by about 0.3 e at most, in perchlorates, where our DFT code's match a calculation with all the electrons."}, "notes": ["A Bader charge is not an oxidation state: in a salt it's usually smaller, and in an alloy it also counts how the atoms share the space.", "Our own script averages the atoms' charges, and gives any maximum of the density on a bond between two like atoms of a non-metal or metalloid to those atoms.", "Electrons between the atoms, as in an electride, count as an atom's unless the density has a maximum there.", "The values leave out spin–orbit coupling.", "The remaining notes are on the crystal's structure and ground state.", "Few compounds of Pa have been made, so a missing competing phase is likelier than usual.", "A partly filled 5f shell has several states in r²SCAN, and a calculation can end in one that is up to 0.1 eV per atom above the lowest, with another gap and another ranking of the magnetic orders. In our tests, r²SCAN's volumes for metals with moments on plutonium ran from 6% too small to 10% too large.", "The ground state's moments on plutonium are the spins alone, without the orbital moments that spin–orbit coupling brings. The real moments on plutonium, and their order, may be quite different, and in many such metals they vanish.", "DFT can miss strong correlation in the 5f bands of protactinium and plutonium, so the real states at the Fermi level may be quite different.", "r²SCAN+rVV10 can give a metal moments that are too large, or that the real one lacks, and can choose the wrong order."], "caution": "The crystal's structure or ground state is in some doubt; see the notes after the results.", "values": {"mean_charges_e": {"Ba": 1.28, "Pa": 1.9, "Pu": 1.54, "As": -1.53}, "mean_basin_volumes_Å3": {"Ba": 28.3, "Pa": 22.2, "Pu": 23.1, "As": 34.4}}, "structure": {"cell": {"a": 7.471, "b": 12.942, "c": 7.833, "beta": 108.54}, "sites": [["Ba", "2a", 0, 0, 0], ["Ba", "4g", 0, 0.3363, 0], ["Pa", "4h", 0, 0.1671, 0.5], ["Pu", "2d", 0, 0.5, 0.5], ["As", "4i", 0.2227, 0, 0.7042], ["As", "8j", 0.241, 0.3276, 0.7057]], "relaxed_in": "r²SCAN+rVV10", "starting_structure": "a calculated one from the Alexandria database"}, "ground_state": {"method": "r²SCAN+rVV10", "program": "our DFT code", "energy_above_hull_meV_per_atom": 3, "magnetic_order": "ferromagnetic", "kind_of_order_is_decided_in_this_method": false}, "notes_on_the_results": {"notes": ["The remaining notes are on the crystal's structure and ground state.", "The magnetic order is undecided, since the lowest states are too close to rank with confidence."]}, "run_times": {"this_property": ["Our DFT code, r²SCAN+rVV10 single point with Bader charges (12 atoms, 320 k-points, spin-polarised): 6.2 min on 16 vCPUs (Intel Xeon)."]}}